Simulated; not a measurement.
{"material": "A free film of monoclinic (P2₁/c) Hf0.5Zr0.5O2 with (001) faces, 6 layers of cations thick, at its crystal's own lattice, with 2 × (O replaced by 2 F) on each face of the cell", "series": ["A free film of monoclinic (P2₁/c) Hf0.5Zr0.5O2 with (001) faces, 6 layers of cations thick, at its crystal's own lattice, with both faces ended alike. What changes is the ending.", "A free film of a compound in the phase monoclinic (P2₁/c) with (001) faces, 6 layers of cations thick, at its crystal's own lattice, with 2 × (O replaced by 2 F) on each face of the cell. What changes is the compound.", "A free film of monoclinic (P2₁/c) Hf0.5Zr0.5O2 with (001) faces, 6 layers of cations thick, at its crystal's own lattice, with n × (O replaced by 2 F) on each face of the cell. What changes is the number n.", "A free film of monoclinic (P2₁/c) Hf0.5Zr0.5O2 with (001) faces, at its crystal's own lattice, with 2 × (O replaced by 2 F) on each face of the cell. What changes is the thickness.", "A free film of Hf0.5Zr0.5O2 with faces that come from the fluorite cube's {100}, 6 layers of cations thick, at its crystal's own lattice, with 2 × (O replaced by 2 F) on each face of the cell. What changes is the phase and its face."], "method": "Plane-wave PAW DFT in VASP 6.6.1, with static nuclei and a 600 eV cutoff, on a neutral periodic film of Hf6Zr6O20F8 with 14 Å of vacuum and a dipole correction. It was cut from the crystal's r²SCAN+rVV10 structure (indexed on a cell of 5.109, 5.208 and 5.269 Å at 90.0°, 99.2° and 90.0°), with a face of 5.109 × 5.208 Å at 90.0°. Hf and Zr fill alternate planes, which cross the film. Energies are on a 2×2 k-mesh that is shifted off Γ. Levels are on a 2×2 one with Γ, which can miss a band's edge, and so are HSE06's energies, as differences from r²SCAN+rVV10's. One-shot HSE06 is HSE06's energy and levels on r²SCAN+rVV10's orbitals, without self-consistency. There is no vibrational energy, substrate or electrode. The learned potential PET-MAD, with an electrostatic term of ours, relaxed 1038 arrangements of a face on 1 cut of the crystal, with the inside held, and then 12 whole films. It also relaxed 3 starts made from the forms that like films take at another thickness or strain, in a smaller cell or in a like compound, or from its own with Hf and Zr exchanged. With steps from PET-MAD, r²SCAN+rVV10 relaxed 1 structure. No larger cell was searched, and no other phase unless this film or a like one fell into it. Every atom was free, with no symmetry. The other functionals' values are single points on that structure and on its crystal's. By our own marks, a film keeps its phase if at most a twentieth of its middle layers' bonds break, as few are new, and as vectors they lie within 0.42 Å of the crystal's on average. A bond that moves by over 1.2 Å counts as broken.", "known_errors": ["We have no measured energy for this sort of ending.", "The crystals' ionisation energies in HSE06, one-shot or self-consistent, against 9 from photoemission on oxides and GaN: 7% off on average (our mark is 10%), and 3 are too large in size; the changes between them are 71% off (mark 50%), and 24 of 27 go the right way. This missed our marks.", "A search with twice the effort, from another seed, found a lower form, by over 0.02 J/m², in 3 of 34 films with an ending or moved ions that keep their phase. The largest gain was 0.09 J/m², or 8% of their mean surface energy.", "The records give the forms so found, but a film with no such start may have missed as much.", "In PBEsol, Quantum ESPRESSO's energies for each area differ from VASP's by 1.1% on average, in 82 of our bare films.", "On average over the 306 of our bare Hf0.5Zr0.5O2 films that had both, one-shot HSE06 differs from self-consistent HSE06 by 0.2% in the energy for each area, +0.05 eV (+0.6%) in the ionisation energy and +0.13 eV (+2.4%) in the gap."], "thickness_at_the_crystal's_density_nm": 1.56, "r²SCAN+rVV10_phase": "Of the 42 bonds that its middle has as cut, it has broken 0, and it has made 0 new. As vectors they lie 0.02 Å from the crystal's. The coordination there is 6.8. So it keeps its phase.", "energies": {"about": "The film's energy over that of its crystal and the gases, for the area of its two faces, so it's their mean. The cell takes up 8 HF and gives off 4 H2O, as free molecules at 0 K.", "surface_energy_J_per_m2": {"r²SCAN+rVV10": -0.957, "r²SCAN": -1.098, "PBEsol": -0.908, "LDA": -1.031, "one-shot HSE06": -0.97, "HSE06": -0.974}, "the_compound's_usual_phase": "monoclinic (P2₁/c)", "the_film's_energy_over_that_phase's_crystal_and_the_gases_meV_per_cation": {"r²SCAN+rVV10": -264.4, "r²SCAN": -303.5, "PBEsol": -251.1, "LDA": -285.1, "one-shot HSE06": -268.3, "HSE06": -269.6}, "its_own_crystal's_part_of_that_meV_per_cation": {"r²SCAN+rVV10": 0.4, "r²SCAN": 0.3, "PBEsol": 0.1, "LDA": 0.3, "one-shot HSE06": 0.1, "HSE06": 0.1}, "coverage": "7.52 × (O replaced by 2 F) per nm²", "energy_of_the_change_from_the_bare_film_eV": {"for": "each (O replaced by 2 F)", "r²SCAN+rVV10": -2.392, "r²SCAN": -2.298, "PBEsol": -2.098, "LDA": -2.438, "one-shot HSE06": -2.086, "HSE06": -2.088, "methods_agree_on_the_sign": "yes"}}, "r²SCAN+rVV10_stress": {"about": "The film's stress beyond its crystal's, as the mean of its two faces. It's positive where a face would shrink, and x is along the cell's first axis.", "surface_stress_N_per_m": {"xx": -0.55, "yy": -0.66, "xy": -1.4}}, "levels_eV": {"the_top's_vacuum_over_the_bottom's": {"r²SCAN+rVV10": 0.02, "r²SCAN": 0.02, "PBEsol": 0.01, "LDA": 0.02, "HSE06": 0.04}, "about_the_edges": "Against the vacuum beside each face. The film's own edges are its last filled and first empty levels, wherever in the film they lie. The crystal's edges are those of the bulk, placed by the mean potential at the middle layers' cations, so they leave out surface states and confinement.", "the_film's_own_edges": {"r²SCAN+rVV10": {"top": {"ionisation_energy": 9.52, "electron_affinity": 5.1}, "bottom": {"ionisation_energy": 9.5, "electron_affinity": 5.08}, "gap": 4.42}, "one-shot HSE06": {"top": {"ionisation_energy": 10.27, "electron_affinity": 4.64}, "bottom": {"ionisation_energy": 10.25, "electron_affinity": 4.62}, "gap": 5.63}, "HSE06": {"top": {"ionisation_energy": 10.39, "electron_affinity": 4.86}, "bottom": {"ionisation_energy": 10.35, "electron_affinity": 4.82}, "gap": 5.53}}, "the_crystal's_edges": {"r²SCAN+rVV10": {"top": {"ionisation_energy": 9.43, "electron_affinity": 5.11}, "bottom": {"ionisation_energy": 9.41, "electron_affinity": 5.09}, "gap": 4.32}, "one-shot HSE06": {"top": {"ionisation_energy": 10.17, "electron_affinity": 4.66}, "bottom": {"ionisation_energy": 10.15, "electron_affinity": 4.64}, "gap": 5.51}, "HSE06": {"top": {"ionisation_energy": 10.29, "electron_affinity": 4.87}, "bottom": {"ionisation_energy": 10.25, "electron_affinity": 4.84}, "gap": 5.41}}, "change_in_the_crystal's_ionisation_energy_from_the_bare_film_as_the_faces'_mean": {"r²SCAN+rVV10": 1.74, "one-shot HSE06": 1.75, "HSE06": 1.89, "methods_agree_on_the_sign": "yes"}}, "r²SCAN+rVV10_structure": {"about": "Coordinations are Hoppe's effective ones, with their weighted bond lengths. An anion's charge is Bader's, with its hydrogens'. A face's anions are those down to 1.2 Å under its outer layer of cations.", "space_group_within_0.05_A": "P1", "its_cut_leaves_two_like_faces": true, "the_crystal": {"coordination": 6.7, "bond_A": 2.134, "bader_charge_e": 2.66, "anions": ["4 O on 3 cations at 2.09 Å, -1.31 e", "4 O on 4 cations at 2.20 Å, -1.36 e"]}, "layers_of_cations_from_the_top": {"coordination": [6.5, 6.8, 6.8, 6.8, 6.8, 6.6], "bond_A": [2.082, 2.137, 2.135, 2.135, 2.137, 2.085], "bader_charge_e": [2.75, 2.66, 2.66, 2.66, 2.66, 2.76]}, "spacings_between_them_A": [2.635, 2.595, 2.596, 2.592, 2.625], "their_changes_from_the_crystal's_percent": [1.3, -0.2, -0.2, -0.3, 0.9], "each_face's_anions_and_any_foreign_ones_inside": {"top": ["1 F on 1 cation at 1.89 Å, -0.65 e", "3 F on 2 cations at 2.09 Å, -0.74 e", "1 O on 3 cations at 2.10 Å, -1.30 e"], "bottom": ["1 F on 1 cation at 1.89 Å, -0.66 e", "3 F on 2 cations at 2.09 Å, -0.74 e", "1 O on 3 cations at 2.09 Å, -1.30 e"]}, "cell_A": [[5.109, 0.0, 0.0], [0.0, 5.208, 0.0], [0.0, 0.0, 31.1]], "fractional_positions": {"F": "0.7181 0.8880 0.7756; 0.3862 0.2723 0.7460; 0.2679 0.7482 0.7424; 0.9423 0.1558 0.7147; 0.2414 0.8572 0.2866; 0.9077 0.2515 0.2557; 0.7992 0.7387 0.2525; 0.4569 0.1089 0.2244", "Zr": "0.5945 0.9492 0.7193; 0.6849 0.5406 0.6314; 0.7703 0.9597 0.5479; 0.8517 0.5411 0.4644; 0.9329 0.9599 0.3811; 0.0142 0.5342 0.2992", "Hf": "0.1730 0.4653 0.6989; 0.2558 0.0408 0.6174; 0.3369 0.4592 0.5340; 0.4186 0.0411 0.4505; 0.5023 0.4609 0.3672; 0.5908 0.0501 0.2802", "O": "0.8211 0.6530 0.6947; 0.4739 0.2339 0.6683; 0.3706 0.7528 0.6634; 0.0328 0.3484 0.6378; 0.9074 0.8486 0.6109; 0.5587 0.2607 0.5852; 0.4577 0.7423 0.5798; 0.1151 0.1560 0.5551; 0.9907 0.6527 0.5273; 0.6409 0.2411 0.5020; 0.5405 0.7591 0.4963; 0.1972 0.3448 0.4716; 0.0719 0.8491 0.4440; 0.7234 0.2591 0.4184; 0.6222 0.7407 0.4131; 0.2815 0.1529 0.3878; 0.1512 0.6450 0.3616; 0.8099 0.2475 0.3348; 0.7070 0.7649 0.3302; 0.3669 0.3512 0.3041"}}, "run_times": ["a search of the faces with the learned potential PET-MAD, 5 runs (36 to 40 atoms): 151 to 323 s each on 16 vCPUs (AMD EPYC, Intel Xeon).", "relaxations with the learned potential PET-MAD, 3 runs (36 to 40 atoms): 44 to 60 s each on 8 vCPUs (AMD EPYC).", "a film's PBEsol single point in Quantum ESPRESSO (36 atoms): 506 s on 16 vCPUs (AMD EPYC).", "a crystal's PBEsol single point in Quantum ESPRESSO (12 atoms): 38 s on 8 vCPUs (AMD EPYC)."]}